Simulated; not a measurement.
{"formula": "LuFe4Ge2", "space_group": "P4_2/mnm", "property": "magnetocrystalline anisotropy and orbital moments", "method": {"name": "r²SCAN with spin–orbit coupling, in the projected form, by second variation, summed by tetrahedra, without the spins' canting", "program": "dft", "known_error": "On 20 ferromagnetic metals in our tests, given their measured structures and orders, it had the measured easy direction for 16 and the anisotropy constant within a factor of two for 10, but another order can reverse its sign. r²SCAN has no unique form for spins that can tilt. On 60 random magnets with small cells, in the DFT code but with smearing, older PAW data and coarser k-meshes, the spin–orbit part in its multicollinear form, which we trust less, differed from the projected form's by a median of 21%, and had the other sign for 6."}, "notes": ["These values belong to the calculated collinear order, which may well not be the real one, and another order would have others.", "The anisotropy is for 0 K, and includes the dipolar energy. We haven't tested the orbital moments against measurements.", "The remaining notes are on the crystal's structure and ground state.", "r²SCAN puts the magnetic metals Cr, Fe and Co too low in energy beside many of their compounds, so one that has been made can seem unstable, most of all where that element is among its competing phases.", "r²SCAN can give a metal moments that are too large, or that the real one lacks, and can choose the wrong order."], "caution": "The crystal's structure or ground state is in some doubt; see the notes after the results.", "structure": {"cell": {"a": 7.677, "c": 3.519}, "sites": [["Lu", "2a", 0, 0, 0], ["Fe", "8i", 0.1536, 0.5777, 0], ["Ge", "4f", 0.2852, 0.2852, 0]], "relaxed_in": "r²SCAN", "starting_structure": "a calculated one from the Materials Project"}, "values": {"anisotropy_constant_MJ_per_m3": -1.09, "anisotropy_energy_meV_per_magnetic_atom": -0.18, "easy_plane_at_right_angles_to": "c", "direction_is_clear_of_the_k_point_error": true, "field_that_turns_it_out_of_the_plane_T": 2.5, "spin_magnetisation_T": 1.1, "orbital_moments_μB": {"spins along c": {"Lu": -0.021, "Fe": 0.065}, "spins along a": {"Lu": -0.027, "Fe": 0.07}}}, "measured": ["The measured direction of the moments is in the basal plane, in a canted arrangement, by neutron diffraction (quoted by Ajeesh et al., arXiv:2301.04596, 2023).", "A measured direction is that of the real order, which may not be the calculated one, and can change with temperature."], "ground_state": {"method": "r²SCAN", "program": "dft", "energy_above_hull_meV_per_atom": 58, "magnetic_order": "ferromagnetic"}, "notes_on_the_results": {"notes": ["Spin–orbit coupling is added to the collinear state by second variation. In r²SCAN the spin moments within atomic spheres are Lu −0.14, Fe 2.66, Ge −0.07 μB.", "The spins lie in the plane at right angles to c. Along c they cost 0.176 meV per magnetic atom more, so K = −1.09 MJ/m³, to within about 0.03 from the k-points and how they are summed.", "In meV per magnetic atom, the energy along a less that along c is made of −0.188 from spin–orbit coupling in second variation with smearing, −0.009 from removing the smearing and +0.021 from the dipolar fields between the atoms (without a sample's shape). Half the change in each element's spin–orbit energy is Lu +0.004, Fe −0.170, Ge −0.017. That splits what two elements cause together equally between them, and would add up to the first part if second order were exact.", "Orbital moments are means over a site's atoms, projected on orthogonalised (Löwdin) atomic orbitals, in second variation, and positive where parallel to the atom's spin.", "As a magnet it has no easy axis, and so no magnetic hardness.", "The dipolar part is summed over the spin density of the run without spin–orbit coupling. It leaves out each atom's field on itself, taking an atom to be all the points that lie nearest to it. With touching spheres as the atoms, it would be +0.022 meV per magnetic atom, in place of +0.021.", "In its projected form, r²SCAN sees the spin density only along the direction that is being tested, so a tilt of the spins away from that direction has no exchange field. Symmetry lets the spins cant when they lie along some of these directions. The projected form leaves out the energy of that canting, which can exceed the whole anisotropy, and reverse its sign.", "The finest k-mesh has 2,200 points. The directions' energies are summed on it by tetrahedra, which have no smearing but converge more slowly with the k-mesh. The density, the spin and orbital moments and the elements' shares have a Gaussian smearing of 0.1 eV. The PAW data and the cutoff, of 561 eV, are the defaults of the DFT code.", "The remaining notes are on the crystal's structure and ground state.", "Another structure of this formula, one from the Materials Project in space group Pnnm, lies 30 meV per atom below the crystal."]}, "run_times": {"this_property": ["r²SCAN single point (14 atoms, 275 k-points, spin-polarised): 30 s on 8 vCPUs (Intel Xeon).", "NumPy and SciPy, dipolar sum over the spin density: 6 s on 8 vCPUs (Intel Xeon).", "r²SCAN single point with force-theorem magnetic anisotropy, continued from the converged state (14 atoms, 275 k-points, 2,200-point k-mesh for the non-self-consistent bands, spin-polarised): 5.3 min on 8 vCPUs (Intel Xeon).", "Together these used 47 vCPU-minutes."]}}